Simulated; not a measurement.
{"formula": "Sr2Sn(Se4)(OH)6·6H2O", "space_group": "P-1", "property": "Seebeck coefficient against doping and temperature", "of": {"carriers": "electrons"}, "method": {"name": "Boltzmann equation at a constant relaxation time, on r²SCAN's bands with spin–orbit coupling and without rVV10", "program": "The DFT code and BoltzTraP2 26.3.1", "known_error": "In our tests on 18 doped crystals with gaps under 1 eV in r²SCAN, it missed 76 measured coefficients by 24 μV/K in the median, and nine in ten by under 100. Our checks add no k-points between the lines that a note describes, so a value can occasionally be off by several times what they show, above all where many bands cross near an edge, as in a supercell."}, "notes": ["Each mass is that of one parabolic band with as many electrons and the same conductivity or Seebeck coefficient. Those are of the electrons alone, and count the undoped crystal's own among them.", "While one sign of carrier conducts, the coefficient depends on how the relaxation time changes with energy, and not on its length. The second set of values has scattering in proportion to the density of states, which in doped crystals missed measurements by more, nearly always falling short, and sometimes had the wrong sign.", "The highest power factor is sought among the dopings of 10¹⁷ to 10²¹ per cm³ that give the coefficient the carriers' own sign, and leave the Fermi level within 0.5 eV of the gap.", "Doping only moves the Fermi level in the static crystal's bands, which is crude at 10²¹ per cm³. Phonon drag and polarons are left out, and whether the crystal can be so doped or so heated isn't calculated."], "caution": "Some of these results are doubtful; see the notes after them.", "structure": {"cell": {"a": 5.903, "b": 8.368, "c": 9.376, "alpha": 96.87, "beta": 104.98, "gamma": 110.17}, "sites": [["Sr", "2i", 0.3358, 0.7035, 0.9626], ["Sn", "1a", 0, 0, 0], ["O", "2i", 0.1266, 0.8437, 0.1278], ["O", "2i", 0.1446, 0.6363, 0.665], ["O", "2i", 0.1592, 0.4954, 0.1374], ["O", "2i", 0.2583, 0.9888, 0.8928], ["O", "2i", 0.2895, 0.2256, 0.142], ["O", "2i", 0.3052, 0.3822, 0.8575], ["H", "2i", 0.0126, 0.3559, 0.3925], ["H", "2i", 0.1337, 0.2997, 0.8531], ["H", "2i", 0.2176, 0.9053, 0.2329], ["H", "2i", 0.2049, 0.9813, 0.7845], ["H", "2i", 0.2235, 0.3997, 0.1384], ["H", "2i", 0.2377, 0.5644, 0.2417], ["H", "2i", 0.2529, 0.6586, 0.6009], ["H", "2i", 0.3159, 0.2311, 0.2501], ["H", "2i", 0.3081, 0.3681, 0.7531], ["Se", "2i", 0.215, 0.0087, 0.5155], ["Se", "2i", 0.4105, 0.3062, 0.5212]], "relaxed_in": "r²SCAN+rVV10", "starting_structure": "a calculated one from the Materials Project"}, "values": {"net_doping_per_cm3": [1e+18, 1e+19, 1e+20, 1e+21], "seebeck_coefficient_microvolt_per_K": {"300 K": [-514, -315, -124, -18], "600 K": [-579, -384, -190, -36], "900 K": [-431, -415, -229, -50]}, "seebeck_coefficient_with_scattering_by_density_of_states_microvolt_per_K": {"300 K": [-503, -304, -109, -39], "600 K": [-561, -364, -169, -62], "900 K": [-505, -407, -219, -71]}, "seebeck_coefficient_by_axis_microvolt_per_K": {"best conducting": {"300 K": [-516, -318, -127, -19], "600 K": [-587, -390, -197, -38], "900 K": [-514, -427, -237, -52]}, "second": {"300 K": [-502, -303, -106, 31], "600 K": [-536, -348, -147, 48], "900 K": [-46, -326, -168, 23]}, "third": {"300 K": [-425, -227, -44, null], "600 K": [null, -294, null, null], "900 K": [636, null, null, null]}}, "conductivity_over_relaxation_time_1e18_per_ohm_m_s": {"300 K": [0.055, 0.55, 5.3, 40], "600 K": [0.052, 0.52, 5.0, 40], "900 K": [0.13, 0.51, 4.7, 39]}, "conductivity_over_relaxation_time_by_axis_1e18_per_ohm_m_s": {"best conducting": {"300 K": [0.14, 1.4, 13, 120], "600 K": [0.13, 1.3, 13, 120], "900 K": [0.33, 1.3, 13, 120]}, "second": {"300 K": [0.029, 0.29, 2.6, 2.9], "600 K": [0.023, 0.22, 2.0, 3.0], "900 K": [0.07, 0.18, 1.5, 3.1]}, "third": {"300 K": [2.4e-05, 0.00022, 0.001, null], "600 K": [1.4e-05, 0.00011, 0.00074, null], "900 K": [0.00047, 0.00018, null, null]}}, "undoped_seebeck_coefficient_microvolt_per_K": {"600 K": -532, "900 K": -389}, "undoped_seebeck_coefficient_with_scattering_by_density_of_states_microvolt_per_K": {"600 K": -714, "900 K": -510}, "undoped_seebeck_coefficient_by_axis_microvolt_per_K": {"best conducting": {"600 K": -688, "900 K": -508}, "second": {"600 K": -18, "900 K": 64}, "third": {"600 K": 849, "900 K": 631}}, "undoped_conductivity_over_relaxation_time_1e18_per_ohm_m_s": {"600 K": 0.0052, "900 K": 0.11}, "undoped_conductivity_over_relaxation_time_by_axis_1e18_per_ohm_m_s": {"best conducting": {"600 K": 0.012, "900 K": 0.26}, "second": {"600 K": 0.0036, "900 K": 0.068}, "third": {"600 K": 3.3e-05, "900 K": 0.0006}}, "undoped_carriers_of_each_sign_per_cm3": {"600 K": 8.5e+16, "900 K": 2e+18}, "fermi_level_above_the_conduction_band_bottom_eV": {"300 K": [-0.1, -0.04, 0.05, 0.33], "600 K": [-0.24, -0.12, 0.02, 0.34], "900 K": [-0.33, -0.22, -0.03, 0.35]}, "conductivity_mass_in_electron_masses": {"300 K": [0.51, 0.51, 0.53, 0.7], "600 K": [0.55, 0.55, 0.56, 0.7], "900 K": [0.58, 0.58, 0.59, 0.71]}, "seebeck_mass_in_electron_masses": {"300 K": [1.2, 1.2, 1.0, 0.6], "600 K": [1.0, 0.99, 0.95, 0.59], "900 K": [0.91, 0.91, 0.89, 0.56]}, "highest_power_factor_over_relaxation_time_1e10_W_per_m_K2_s": {"300 K": 8.7, "600 K": 19, "900 K": 28}, "doping_at_that_power_factor_per_cm3": {"300 K": 6e+19, "600 K": 1e+20, "900 K": 2e+20}, "seebeck_coefficient_at_that_power_factor_microvolt_per_K": {"300 K": -166, "600 K": -160, "900 K": -167}, "gap_of_these_bands_eV": 0.82}, "ground_state": {"method": "r²SCAN+rVV10", "program": "dft", "energy_above_hull_meV_per_atom": 0, "magnetic_order": "none"}, "notes_on_the_results": {"notes": ["The undoped crystal's own electrons and holes change the coefficient by 10 μV/K or more up to 10¹⁹ per cm³ at 900 K, and the second set's often at heavier doping and lower temperature too. Those values hang on the gap, and on giving electrons and holes the same relaxation time. r²SCAN usually makes a gap too narrow. HSE06 gives these bands a gap of 1.45 eV.", "The bands have a gap of 0.82 eV, against a gap of 0.82 eV without spin–orbit coupling.", "Within 0.3 eV of their bottom, the conduction bands have minima at the zone-boundary point k = (0.5, −0.5, 0) (one valley). Here k is in the reciprocal axes of the conventional cell. Valleys with a barrier of under 15 meV between them count as one. Where two bands cross, the interpolation can make the crossing look like a valley.", "The sums count the calculated bands' states within 1.2 eV of the band edges, with BoltzTraP2's limit on the Fermi function's argument (fd._FD_XMAX) set to 60. For the second set, our script finds the mean squared velocity at each energy in bins of 0.005 meV, on up to eight randomly shifted k-meshes.", "BoltzTraP2 interpolated the bands from 1,876 k-points that symmetry leaves distinct, and misses further points near the edges by about 1 meV. The crystal's lattice planes lie up to 8.8 Å apart, so each k-point near a band edge was put on a line of 16 across the zone, at right angles to those planes. As a check, the sums were repeated with lines of half as many, and with a Fourier series that is smoother from one line to the next, each time with other random shifts. That changes the given tables of Seebeck coefficients and conductivities by 5% or less, with a coefficient's size taken as at least 86 μV/K and at most 500. Any that it changes by over 5%, or doesn't give, is null, as is an axis's coefficient wherever its conductivity is. So is any mass or power factor that rests on one, or itself changes by over 10%, or whose best doping isn't settled.", "The undoped values hang on the gap, and the coefficient above all on the assumption that electrons and holes have the same relaxation time. At 600 K they hold only for a perfect crystal, since a real one's defects can outnumber so few carriers. At 300 K so few carriers cross the gap that they aren't given.", "The values without an axis are for grains of all orientations side by side. In so low a symmetry the axes are the conductivity's principal ones, which are found anew at each doping and temperature. It can conduct under 5% as well along the second and along the third as it does at best, so the coefficient there is of little use, and a few carriers of the other sign can set it.", "The remaining notes are on the crystal's structure and ground state.", "At its size, the gap in r²SCAN+rVV10 is typically 20 to 40% too narrow, by our tests, and can be under half the real one."]}, "run_times": {"this_property": ["r²SCAN single point, 2 runs (37 atoms): 9 s (24 k-points) and 26 s (112 k-points) on 16 vCPUs (AMD EPYC).", "r²SCAN single point with band energies, 3 runs (37 atoms, 72 k-points): from 14 s (bands at 30 k-points) to 28 s (bands at 215 k-points) on 16 vCPUs (AMD EPYC), summing to 58 s.", "r²SCAN+SOC single point with band energies, 5 runs (37 atoms, 60 k-points): from 1.9 min (bands at 58 k-points) to 3.6 min (bands at 131 k-points) on 16 vCPUs (Intel Xeon), summing to 15 min.", "r²SCAN+SOC single point with band energies, 7 runs (37 atoms, 60 k-points): from 2.3 min (bands at 187 k-points) to 13 min (bands at 186 k-points) on 16 vCPUs (Intel Xeon), summing to 43 min.", "BoltzTraP2, band interpolation and Boltzmann transport, 3 runs (37 atoms, 5 bands): from 17 s (940 irreducible k-points) to 29 s (1,876 irreducible k-points) on 4 vCPUs (Intel Xeon), summing to 73 s.", "BoltzTraP2, band interpolation and search for valleys (37 atoms, 5 bands, 575 irreducible k-points): 5 s on 4 vCPUs (AMD EPYC).", "Together these used 16 vCPU-hours."]}}